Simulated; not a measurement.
{"formula": "Sr2PtO4", "space_group": "Pbam", "property": "spin–orbit splittings at the band edges", "method": {"name": "r²SCAN with spin–orbit coupling", "program": "dft", "known_error": "In our tests on 11 semiconductors with no atom heavier than tellurium, r²SCAN's split-off energies were typically 5% under the measured ones (in Carrier and Wei, arXiv:cond-mat/0403409), while its gaps are usually too narrow, and its spin splittings have had only one test against measurement (Sakano et al., arXiv:1205.3005)."}, "notes": ["The bands, and so the gap, were made self-consistent with spin–orbit coupling, with no atom moved.", "The crystal has an inversion, which with time reversal keeps every level twofold, so no band's spins are split.", "Coordinates of k are in the reciprocal axes of the conventional cell.", "The remaining notes are on the crystal's structure and ground state.", "In our tests on compounds of Rh, Ir, Pd, Pt or Au with oxygen or a halogen, the gap in r²SCAN was typically 30 to 50% narrower than HSE06's, which may itself be too wide."], "values": {"r²SCAN_gap_without_the_coupling_eV": 1.14, "r²SCAN_gap_with_the_coupling_eV": 1.19, "valence_top_at": "Γ", "conduction_bottom_at": "near k = (0.5, 0, 0.33)", "valence_spin_splitting_meV": 0, "valence_spin_splitting_coefficient_α_eV_Å": 0, "conduction_spin_splitting_meV": 0, "conduction_spin_splitting_coefficient_α_eV_Å": 0}, "structure": {"cell": {"a": 6.072, "b": 9.904, "c": 3.323}, "sites": [["Sr", "4g", 0.0761, 0.3193, 0], ["Pt", "2b", 0, 0, 0.5], ["O", "4g", 0.1957, 0.0498, 0], ["O", "4h", 0.1312, 0.8106, 0.5]], "relaxed_in": "r²SCAN", "starting_structure": "a calculated one from the Open Quantum Materials Database"}, "ground_state": {"method": "r²SCAN", "program": "dft", "energy_above_hull_meV_per_atom": 59, "magnetic_order": "none"}, "notes_on_the_results": {"notes": ["Without the coupling, neither edge is a threefold level that lies clear of the other bands, so no split-off energy is given."]}, "run_times": {"this_property": ["r²SCAN+SOC single point with band energies (14 atoms, 48 k-points, with a search for the band edges over many further k-points): 11 s on 16 vCPUs (AMD EPYC)."]}}